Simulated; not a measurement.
{"formula": "La2Se3", "space_group": "Pnma", "property": "spin–orbit splittings at the band edges", "method": {"name": "r²SCAN with spin–orbit coupling", "program": "dft", "known_error": "In our tests on 11 semiconductors with no atom heavier than tellurium, r²SCAN's split-off energies were typically 5% under the measured ones (in Carrier and Wei, arXiv:cond-mat/0403409), while its gaps are usually too narrow, and its spin splittings have had only one test against measurement (Sakano et al., arXiv:1205.3005)."}, "notes": ["The bands, and so the gap, were made self-consistent with spin–orbit coupling, with no atom moved.", "The crystal has an inversion, which with time reversal keeps every level twofold, so no band's spins are split."], "caution": "Some of these results are doubtful; see the notes after them.", "structure": {"cell": {"a": 11.632, "b": 4.265, "c": 11.305}, "sites": [["La", "4c", 0.0091, 0.25, 0.1862], ["La", "4c", 0.1917, 0.25, 0.5059], ["Se", "4c", 0.1213, 0.25, 0.9439], ["Se", "4c", 0.2709, 0.25, 0.2016], ["Se", "4c", 0.4526, 0.25, 0.8738]], "relaxed_in": "r²SCAN+rVV10", "starting_structure": "a calculated one from the Alexandria database"}, "values": {"r²SCAN_gap_without_the_coupling_eV": 0.87, "r²SCAN_gap_with_the_coupling_eV": 0.81, "valence_top_at": "Γ", "conduction_bottom_at": "Γ", "valence_spin_splitting_meV": 0, "valence_spin_splitting_coefficient_α_eV_Å": 0, "conduction_spin_splitting_meV": 0, "conduction_spin_splitting_coefficient_α_eV_Å": 0}, "measured": ["Measured on La2Se3 (I-43d): band gap 2.3 eV."], "ground_state": {"method": "r²SCAN+rVV10", "program": "dft", "energy_above_hull_meV_per_atom": 0, "magnetic_order": "none"}, "notes_on_the_results": {"notes": ["Without the coupling, the valence edge at Γ has three levels within 531 meV. With it, the second pair of levels there lies 289 meV lower than the first, and the third 639 meV lower. The closest fit to one threefold level has a split-off energy of 303 meV. That doesn't count as a value, since levels so far apart may be unrelated, and fit by chance.", "Without the coupling, the conduction edge isn't a threefold level that lies clear of the other bands, so it gets no split-off energy.", "The remaining notes are on the crystal's structure and ground state.", "Learned potentials relaxed some other structures of this formula and put them higher, and DFT didn't calculate them, so one may still be lower.", "At its size, the gap in r²SCAN+rVV10 is typically 20 to 40% too narrow, by our tests, and can be under half the real one."]}, "run_times": {"this_property": ["r²SCAN single point (20 atoms, 20 k-points): 18 s on 4 vCPUs (AMD EPYC).", "r²SCAN single point (20 atoms, 84 k-points): 13 s on 16 vCPUs (AMD EPYC).", "r²SCAN single point with band energies (20 atoms, 40 k-points, bands at 65 k-points): 30 s on 16 vCPUs (AMD EPYC).", "r²SCAN single point with band energies (20 atoms, 40 k-points, bands at 4 k-points): 29 s on 4 vCPUs (AMD EPYC).", "r²SCAN+SOC single point with band energies (20 atoms, 32 k-points, with a search for the band edges over many further k-points): 54 s on 16 vCPUs (AMD EPYC).", "Together these used 29 vCPU-minutes."]}}